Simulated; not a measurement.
{"series": "A free film of hexagonal (P-3m1) La2O3 with (0001) faces, 4 layers of cations thick, bare", "what_changes": "the strain", "about": "These values are gathered from the members' own records, and the series may have further members that aren't given here. A pair of members is compared in the methods that have both. The methods disagree on it if two put it in opposite orders, each by more than any stated margin, and it's otherwise too close to tell if one is within that margin. Signs are counted likewise. A percentage is null where the mean size is within the margin. Agreement between methods doesn't show that they're right.", "quantities": [{"quantity": "the mean surface energy of its two faces, in J/m²", "methods_and_checks": ["Single points, in VASP unless another code is named, on r²SCAN+rVV10 structures that the learned potential PET-MAD searched, at 0 K with static nuclei. One-shot HSE06 is HSE06's energy and levels on r²SCAN+rVV10's orbitals, without self-consistency. r²SCAN+rVV10's bare surface energies, as means over Wulff shapes, against 17 measured on oxides, nearly all by calorimetry on powders: 28% off on average (our mark is 25%), and 7 are too large in size; the changes between them are 79% off (mark 50%), and 37 of 49 go the right way. This missed our marks. The measurements disagree too: monoclinic ZrO2 has 3.45 J/m² by its heat of solution (Radha et al., 2009), and 1.93 by that of adsorbing water (Drazin and Castro, 2015). r²SCAN+rVV10's shifts of the outer atoms, against 18 from diffraction on TiO2, Al2O3, MgO and ZnO: 64% off on average (our mark is 40%), and 12 are too large in size; 16 of 18 have the right sign. This missed our marks. A search with twice the effort, from another seed, found a lower form, by over 0.02 J/m², in 0 of 40 bare films that keep their phase. The largest gain was 0.00 J/m², or 0% of their mean surface energy. The records give the forms so found, but a film with no such start may have missed as much."], "members": [{"member": "at -2% biaxial strain", "r²SCAN+rVV10": 0.891, "r²SCAN": 0.704, "PBEsol": 0.703, "LDA": 0.878, "one-shot HSE06": 0.625, "HSE06": 0.627}, {"member": "at its crystal's own lattice", "r²SCAN+rVV10": 0.973, "r²SCAN": 0.791, "PBEsol": 0.794, "LDA": 0.966, "one-shot HSE06": 0.722, "HSE06": 0.725}, {"member": "at +2% biaxial strain", "r²SCAN+rVV10": 1.054, "r²SCAN": 0.878, "PBEsol": 0.88, "LDA": 1.048, "one-shot HSE06": 0.82, "HSE06": 0.821}, {"member": "with its lattice free", "r²SCAN+rVV10": 0.916, "r²SCAN": 0.743, "PBEsol": 0.704, "LDA": 0.843, "one-shot HSE06": 0.642, "HSE06": 0.647}], "agreement": {"margin": 0.02, "all methods": {"on_each_member's_sign": {"agree": 4, "disagree": 0}, "on_each_pair's_order": {"agree": 5, "disagree": 1}}, "r²SCAN against r²SCAN+rVV10": {"on_each_member's_sign": {"agree": 4, "disagree": 0}, "on_each_pair's_order": {"agree": 6, "disagree": 0}, "mean_difference": -0.18, "mean_absolute_difference_as_percent_of_the_mean_size": 18.7, "mean_absolute_difference_in_changes_between_members_as_percent_of_their_mean_size": 8.8}, "PBEsol against r²SCAN+rVV10": {"on_each_member's_sign": {"agree": 4, "disagree": 0}, "on_each_pair's_order": {"agree": 5, "disagree": 0, "too_close_to_tell": 1}, "mean_difference": -0.188, "mean_absolute_difference_as_percent_of_the_mean_size": 19.6, "mean_absolute_difference_in_changes_between_members_as_percent_of_their_mean_size": 22.5}, "LDA against r²SCAN+rVV10": {"on_each_member's_sign": {"agree": 4, "disagree": 0}, "on_each_pair's_order": {"agree": 5, "disagree": 1}, "mean_difference": -0.0248, "mean_absolute_difference_as_percent_of_the_mean_size": 2.6, "mean_absolute_difference_in_changes_between_members_as_percent_of_their_mean_size": 37.9}, "one-shot HSE06 against r²SCAN+rVV10": {"on_each_member's_sign": {"agree": 4, "disagree": 0}, "on_each_pair's_order": {"agree": 5, "disagree": 0, "too_close_to_tell": 1}, "mean_difference": -0.256, "mean_absolute_difference_as_percent_of_the_mean_size": 26.7, "mean_absolute_difference_in_changes_between_members_as_percent_of_their_mean_size": 24.7}, "HSE06 against r²SCAN+rVV10": {"on_each_member's_sign": {"agree": 4, "disagree": 0}, "on_each_pair's_order": {"agree": 5, "disagree": 0, "too_close_to_tell": 1}, "mean_difference": -0.254, "mean_absolute_difference_as_percent_of_the_mean_size": 26.4, "mean_absolute_difference_in_changes_between_members_as_percent_of_their_mean_size": 22.7}}}, {"quantity": "the film's energy over the compound's usual crystal, in meV per cation", "methods_and_checks": ["Single points, in VASP unless another code is named, on r²SCAN+rVV10 structures that the learned potential PET-MAD searched, at 0 K with static nuclei. One-shot HSE06 is HSE06's energy and levels on r²SCAN+rVV10's orbitals, without self-consistency. r²SCAN+rVV10's bare surface energies, as means over Wulff shapes, against 17 measured on oxides, nearly all by calorimetry on powders: 28% off on average (our mark is 25%), and 7 are too large in size; the changes between them are 79% off (mark 50%), and 37 of 49 go the right way. This missed our marks. The measurements disagree too: monoclinic ZrO2 has 3.45 J/m² by its heat of solution (Radha et al., 2009), and 1.93 by that of adsorbing water (Drazin and Castro, 2015). r²SCAN+rVV10's shifts of the outer atoms, against 18 from diffraction on TiO2, Al2O3, MgO and ZnO: 64% off on average (our mark is 40%), and 12 are too large in size; 16 of 18 have the right sign. This missed our marks. A search with twice the effort, from another seed, found a lower form, by over 0.02 J/m², in 0 of 40 bare films that keep their phase. The largest gain was 0.00 J/m², or 0% of their mean surface energy. The records give the forms so found, but a film with no such start may have missed as much."], "members": [{"member": "at -2% biaxial strain", "r²SCAN+rVV10": 381.8, "r²SCAN": 310.5, "PBEsol": 292.0, "LDA": 348.6, "one-shot HSE06": 267.4, "HSE06": 269.2}, {"member": "at its crystal's own lattice", "r²SCAN+rVV10": 405.8, "r²SCAN": 329.9, "PBEsol": 331.0, "LDA": 402.9, "one-shot HSE06": 301.1, "HSE06": 302.1}, {"member": "at +2% biaxial strain", "r²SCAN+rVV10": 479.2, "r²SCAN": 400.0, "PBEsol": 416.0, "LDA": 501.0, "one-shot HSE06": 386.4, "HSE06": 386.3}, {"member": "with its lattice free", "r²SCAN+rVV10": 381.7, "r²SCAN": 309.9, "PBEsol": 293.3, "LDA": 351.4, "one-shot HSE06": 267.8, "HSE06": 269.5}], "agreement": {"margin": 4.0, "all methods": {"on_each_member's_sign": {"agree": 4, "disagree": 0}, "on_each_pair's_order": {"agree": 5, "disagree": 0, "too_close_to_tell": 1}}, "r²SCAN against r²SCAN+rVV10": {"on_each_member's_sign": {"agree": 4, "disagree": 0}, "on_each_pair's_order": {"agree": 5, "disagree": 0, "too_close_to_tell": 1}, "mean_difference": -74.6, "mean_absolute_difference_as_percent_of_the_mean_size": 18.1, "mean_absolute_difference_in_changes_between_members_as_percent_of_their_mean_size": 8.8}, "PBEsol against r²SCAN+rVV10": {"on_each_member's_sign": {"agree": 4, "disagree": 0}, "on_each_pair's_order": {"agree": 5, "disagree": 0, "too_close_to_tell": 1}, "mean_difference": -79.0, "mean_absolute_difference_as_percent_of_the_mean_size": 19.2, "mean_absolute_difference_in_changes_between_members_as_percent_of_their_mean_size": 29.5}, "LDA against r²SCAN+rVV10": {"on_each_member's_sign": {"agree": 4, "disagree": 0}, "on_each_pair's_order": {"agree": 5, "disagree": 0, "too_close_to_tell": 1}, "mean_difference": -11.2, "mean_absolute_difference_as_percent_of_the_mean_size": 5.4, "mean_absolute_difference_in_changes_between_members_as_percent_of_their_mean_size": 60.8}, "one-shot HSE06 against r²SCAN+rVV10": {"on_each_member's_sign": {"agree": 4, "disagree": 0}, "on_each_pair's_order": {"agree": 5, "disagree": 0, "too_close_to_tell": 1}, "mean_difference": -106.0, "mean_absolute_difference_as_percent_of_the_mean_size": 25.8, "mean_absolute_difference_in_changes_between_members_as_percent_of_their_mean_size": 23.4}, "HSE06 against r²SCAN+rVV10": {"on_each_member's_sign": {"agree": 4, "disagree": 0}, "on_each_pair's_order": {"agree": 5, "disagree": 0, "too_close_to_tell": 1}, "mean_difference": -105.0, "mean_absolute_difference_as_percent_of_the_mean_size": 25.6, "mean_absolute_difference_in_changes_between_members_as_percent_of_their_mean_size": 21.4}}}, {"quantity": "the film's gap, in eV", "methods_and_checks": ["Single points, in VASP unless another code is named, on r²SCAN+rVV10 structures that the learned potential PET-MAD searched, at 0 K with static nuclei. One-shot HSE06 is HSE06's energy and levels on r²SCAN+rVV10's orbitals, without self-consistency. The crystals' ionisation energies in HSE06, one-shot or self-consistent, against 9 from photoemission on oxides and GaN: 7% off on average (our mark is 10%), and 3 are too large in size; the changes between them are 71% off (mark 50%), and 24 of 27 go the right way. This missed our marks. A search with twice the effort, from another seed, found a lower form, by over 0.02 J/m², in 0 of 40 bare films that keep their phase. The largest gain was 0.00 J/m², or 0% of their mean surface energy. The records give the forms so found, but a film with no such start may have missed as much. One-shot gaps are wider than self-consistent ones by 10% in TiO2, 32% in CeO2, and within 5% of them in our other compounds that had both."], "members": [{"member": "at -2% biaxial strain", "r²SCAN+rVV10": 4.51, "one-shot HSE06": 5.8, "HSE06": 5.64}, {"member": "at its crystal's own lattice", "r²SCAN+rVV10": 4.49, "one-shot HSE06": 5.44, "HSE06": 5.32}, {"member": "at +2% biaxial strain", "r²SCAN+rVV10": 4.32, "one-shot HSE06": 5.13, "HSE06": 5.01}, {"member": "with its lattice free", "r²SCAN+rVV10": 4.5, "one-shot HSE06": 5.8, "HSE06": 5.61}], "agreement": {"margin": 0.05, "all methods": {"on_each_member's_sign": {"agree": 4, "disagree": 0}, "on_each_pair's_order": {"agree": 3, "disagree": 0, "too_close_to_tell": 3}}, "one-shot HSE06 against r²SCAN+rVV10": {"on_each_member's_sign": {"agree": 4, "disagree": 0}, "on_each_pair's_order": {"agree": 3, "disagree": 0, "too_close_to_tell": 3}, "mean_difference": 1.09, "mean_absolute_difference_as_percent_of_the_mean_size": 24.4, "mean_absolute_difference_in_changes_between_members_as_percent_of_their_mean_size": 312.1}, "HSE06 against r²SCAN+rVV10": {"on_each_member's_sign": {"agree": 4, "disagree": 0}, "on_each_pair's_order": {"agree": 3, "disagree": 0, "too_close_to_tell": 3}, "mean_difference": 0.94, "mean_absolute_difference_as_percent_of_the_mean_size": 21.1, "mean_absolute_difference_in_changes_between_members_as_percent_of_their_mean_size": 275.9}}}, {"quantity": "the crystal's ionisation energy through the film's faces, as their mean, in eV", "methods_and_checks": ["Single points, in VASP unless another code is named, on r²SCAN+rVV10 structures that the learned potential PET-MAD searched, at 0 K with static nuclei. One-shot HSE06 is HSE06's energy and levels on r²SCAN+rVV10's orbitals, without self-consistency. The crystals' ionisation energies in HSE06, one-shot or self-consistent, against 9 from photoemission on oxides and GaN: 7% off on average (our mark is 10%), and 3 are too large in size; the changes between them are 71% off (mark 50%), and 24 of 27 go the right way. This missed our marks. A search with twice the effort, from another seed, found a lower form, by over 0.02 J/m², in 0 of 40 bare films that keep their phase. The largest gain was 0.00 J/m², or 0% of their mean surface energy. The records give the forms so found, but a film with no such start may have missed as much. One-shot gaps are wider than self-consistent ones by 10% in TiO2, 32% in CeO2, and within 5% of them in our other compounds that had both."], "members": [{"member": "at -2% biaxial strain", "r²SCAN+rVV10": 5.96, "one-shot HSE06": 6.67, "HSE06": 6.6}, {"member": "at its crystal's own lattice", "r²SCAN+rVV10": 5.67, "one-shot HSE06": 6.4, "HSE06": 6.29}, {"member": "at +2% biaxial strain", "r²SCAN+rVV10": 5.31, "one-shot HSE06": 5.99, "HSE06": 5.91}, {"member": "with its lattice free", "r²SCAN+rVV10": 5.79, "one-shot HSE06": 6.52, "HSE06": 6.43}], "agreement": {"margin": 0.05, "all methods": {"on_each_member's_sign": {"agree": 4, "disagree": 0}, "on_each_pair's_order": {"agree": 6, "disagree": 0}}, "one-shot HSE06 against r²SCAN+rVV10": {"on_each_member's_sign": {"agree": 4, "disagree": 0}, "on_each_pair's_order": {"agree": 6, "disagree": 0}, "mean_difference": 0.713, "mean_absolute_difference_as_percent_of_the_mean_size": 12.5, "mean_absolute_difference_in_changes_between_members_as_percent_of_their_mean_size": 8.2}, "HSE06 against r²SCAN+rVV10": {"on_each_member's_sign": {"agree": 4, "disagree": 0}, "on_each_pair's_order": {"agree": 6, "disagree": 0}, "mean_difference": 0.625, "mean_absolute_difference_as_percent_of_the_mean_size": 11.0, "mean_absolute_difference_in_changes_between_members_as_percent_of_their_mean_size": 6.8}}}, {"quantity": "the mean surface stress, in N/m", "methods_and_checks": ["Single points, in VASP unless another code is named, on r²SCAN+rVV10 structures that the learned potential PET-MAD searched, at 0 K with static nuclei. One-shot HSE06 is HSE06's energy and levels on r²SCAN+rVV10's orbitals, without self-consistency. It hasn't been checked against measurements. A search with twice the effort, from another seed, found a lower form, by over 0.02 J/m², in 0 of 40 bare films that keep their phase. The largest gain was 0.00 J/m², or 0% of their mean surface energy. The records give the forms so found, but a film with no such start may have missed as much."], "members": [{"member": "at -2% biaxial strain", "r²SCAN+rVV10": 2.86}, {"member": "at its crystal's own lattice", "r²SCAN+rVV10": 3.04}, {"member": "at +2% biaxial strain", "r²SCAN+rVV10": 3.11}]}]}